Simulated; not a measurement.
{"formula": "Ag2BiScS4", "space_group": "P2/m", "property": "dielectric response", "method": {"name": "r²SCAN perturbation theory, at 0 K", "program": "dft", "known_error": "In our tests of r²SCAN on salts of Pb or Bi, without spin–orbit coupling, the static permittivity was typically 17% from the measured one and up to 68% (12 crystals), and the electronic permittivity was typically 26% too low where it was over 10 (6 crystals)."}, "notes": ["The indices and the reflectance, at normal incidence, hold well below the gap and above the vibrations, and the polarisability is by Clausius and Mossotti's relation. A single permittivity is a mean over directions, and the single index and the reflectance follow from the mean electronic permittivity. The principal indices are listed lowest first, and the birefringence is their spread.", "Tensors have x along a and y in the plane of a and b, and a Born tensor is that of the atom at its site's listed position, with a row for each direction of the field. An element's sites are numbered in the structure's order.", "The listed frequencies are harmonic, at Γ and transverse, with each degenerate set given once. Stability away from Γ wasn't calculated.", "The remaining notes are on the crystal's structure and ground state.", "r²SCAN puts Cu's and Ag's filled d levels too high, so such a compound's gap is typically 0.6 to 1.1 eV too narrow, and can close.", "With spin–orbit coupling a gap in r²SCAN is usually too narrow, so it needn't be nearer the real one than the gap without."], "caution": "Some of these results are doubtful; see the notes after them.", "values": {"static_permittivity": 59.0, "electronic_permittivity": 11.0, "ionic_permittivity": 47.9, "refractive_index": 3.32, "principal_refractive_indices": [3.044, 3.418, 3.488], "birefringence": 0.443, "reflectance_below_the_gap": 0.289, "electronic_polarisability_Å3_per_formula_unit": 30.8, "static_permittivity_tensor": [[51.3, 0, -33.0], [0, 56.4, 0], [-33.0, 0, 69.2]], "electronic_permittivity_tensor": [[9.4, 0, -0.6], [0, 11.7, 0], [-0.6, 0, 12.0]], "born_charges_e": [{"site": "Ag1", "mean": 1.56, "tensor": [[1.81, 0, 0.14], [0, 1.55, 0], [0.07, 0, 1.31]]}, {"site": "Ag2", "mean": 1.71, "tensor": [[1.71, 0, 0.02], [0, 1.47, 0], [0.13, 0, 1.95]]}, {"site": "Bi", "mean": 5.25, "tensor": [[3.5, 0, -0.94], [0, 6.15, 0], [-0.99, 0, 6.1]]}, {"site": "Sc", "mean": 3.9, "tensor": [[2.53, 0, -0.77], [0, 4.52, 0], [-0.85, 0, 4.63]]}, {"site": "S1", "mean": -3.2, "tensor": [[-2.32, 0, 0.14], [0, -3.67, 0], [0.29, 0, -3.6]]}, {"site": "S2", "mean": -3.01, "tensor": [[-2.46, 0, 0.63], [0, -3.17, 0], [0.53, 0, -3.4]]}], "infrared_active_frequencies_cm-1": [24, 33, 42, 54, 67, 70, 75, 92, 124, 157, 174, 179, 209, 246, 254], "permittivity_that_each_adds": [13.1, 3.91, 2.51, 2.66, 1.8, 0.25, 3.28, 1.53, 7.44, 6.98, 2.5, 0.48, 0.11, 0.64, 0.74], "other_optical_frequencies_cm-1": [154, 172, 218, 221, 267, 275], "highest_polar_longitudinal_frequency_cm-1": 296}, "structure": {"cell": {"a": 6.721, "b": 3.889, "c": 6.847, "beta": 110.7}, "sites": [["Ag", "1a", 0, 0, 0], ["Ag", "1f", 0, 0.5, 0.5], ["Bi", "1e", 0.5, 0.5, 0], ["Sc", "1g", 0.5, 0, 0.5], ["S", "2m", 0.2563, 0, 0.7275], ["S", "2n", 0.2668, 0.5, 0.2661]], "relaxed_in": "r²SCAN", "starting_structure": "a calculated one from the Alexandria database"}, "ground_state": {"method": "r²SCAN", "program": "dft", "energy_above_hull_meV_per_atom": 39, "magnetic_order": "none"}, "notes_on_the_results": {"notes": ["Of the 47.9 that the ions add to the mean permittivity, 13.1 comes from the vibration at 24 cm⁻¹ (kinetic energy 66% Ag, 14% S and 14% Bi), 7.44 from that at 124 cm⁻¹ (52% S, 36% Bi and 12% Ag) and 6.98 from that at 157 cm⁻¹ (54% Sc and 44% S). The polar vibrations' mean frequency, weighted by what each adds and taken over inverse squares, is 39 cm⁻¹.", "The lowest optical vibration's kinetic energy is 66% Ag, 14% S and 14% Bi, and the highest one's 100% S.", "With so narrow a gap the electronic permittivity can be far off.", "The structure's symmetry forbids piezoelectricity."]}, "run_times": {"this_property": ["r²SCAN DFPT Γ-point phonons, permittivity and Born charges with their ground state (8 atoms, 96 k-points, 432-point k-mesh for the density and further k-points of its own for the field's response): 2.3 min on 16 vCPUs (Intel Xeon).", "r²SCAN DFPT Γ-point phonons with their ground state (8 atoms, 336 k-points): 72 s on 16 vCPUs (Intel Xeon).", "Together these used 56 vCPU-minutes."]}}